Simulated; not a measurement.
{"formula": "MgGa2SiAs4", "space_group": "I-42m", "property": "quasiparticle band gap", "method": {"name": "G₀W₀ from r²SCAN, without phonons or spin–orbit coupling, but for the values that name the coupling", "program": "dft", "known_error": "In our tests on 44 semiconductors without heavy atoms, none an oxide, G₀W₀ from r²SCAN missed the measured band gap by 0.15 eV on average, and was more often too wide."}, "notes": ["For the gap with spin–orbit coupling, each band edge is moved as the coupling moves it in r²SCAN.", "The DFT code gives the quasiparticle levels, and our own scripts extrapolate them in plane waves and k-points and interpolate them onto a denser mesh of k-points."], "caution": "Some of these results are doubtful; see the notes after them.", "structure": {"cell": {"a": 5.769, "c": 11.111}, "sites": [["Mg", "2a", 0, 0, 0], ["Ga", "4d", 0, 0.5, 0.25], ["Si", "2b", 0, 0, 0.5], ["As", "8i", 0.2341, 0.2341, 0.3751]], "relaxed_in": "r²SCAN", "starting_structure": "a calculated one from the Alexandria database"}, "values": {"band_gap_eV": 1.72, "gap_type": "direct", "valence_top_at": "Γ", "conduction_bottom_at": "Γ", "least_direct_gap_eV": 1.72, "numerical_error_eV": 0.06, "quasiparticle_weight_at_valence_top": 0.77, "quasiparticle_weight_at_conduction_bottom": 0.79, "gap_between_the_same_states_in_r²SCAN_eV": 1.19, "gap_between_the_same_states_with_bare_exchange_eV": 6.3, "band_gap_with_spin_orbit_eV": 1.66, "least_direct_gap_with_spin_orbit_eV": 1.66}, "ground_state": {"method": "r²SCAN", "program": "dft", "energy_above_hull_meV_per_atom": 14, "band_gap_eV": 1.19, "magnetic_order": "none"}, "notes_on_the_results": {"notes": ["Those differ slightly, which adds to the error of any difference between the runs, and can by itself fail a check.", "On 64 k-points, with the screening and the empty bands cut off at 100 eV, G₀W₀'s gap is an unconverged 1.75 eV. Extrapolating the mesh, from 32 and 64 points, changes that by +0.03 eV. Extrapolating the basis, by runs with harder PAW files and cutoffs of up to 260 eV on a coarser mesh, and by a remainder that is fitted to higher cutoffs in small cells, changes it by −0.06 eV. The numerical error is about ±0.06 eV, mostly from the basis."]}, "run_times": {"this_property": ["G₀W₀@r²SCAN quasiparticle energies with their ground state, 2 runs (8 atoms, 470 bands, 100 eV screening cutoff): 8 s (4 k-points) and 24 s (32 k-points) on 4 vCPUs (AMD EPYC).", "G₀W₀@r²SCAN quasiparticle energies with their ground state (8 atoms, 4×4×4 k-mesh, 470 bands, 100 eV screening cutoff): 22 s on 16 vCPUs (AMD EPYC).", "G₀W₀@r²SCAN quasiparticle energies with their ground state, 2 runs (8 atoms, 4 k-points): 77 s (510 bands, 105 eV screening cutoff) and 5.6 min (948 bands, 165 eV screening cutoff) on 4 vCPUs (AMD EPYC).", "G₀W₀@r²SCAN quasiparticle energies with their ground state (8 atoms, 4 k-points, 1,818 bands, 260 eV screening cutoff): 4.0 min on 16 vCPUs (AMD EPYC).", "r²SCAN single point with band energies (8 atoms, 75 k-points, bands at 8 k-points): 7 s on 4 vCPUs (AMD EPYC).", "r²SCAN+SOC single point with band energies (8 atoms, 75 k-points, with a search for the band edges over many further k-points): 12 s on 16 vCPUs (AMD EPYC).", "Together these used 1.7 vCPU-hours."]}}